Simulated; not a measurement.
{"formula": "Tl9CeTe6", "space_group": "I4/m", "property": "band gap", "method": {"name": "HSE06, without phonons or spin–orbit coupling", "program": "dft", "known_error": "We have no test on such magnets, and in our tests on 44 magnetic insulators of 3d metals HSE06 missed the measured gap by 0.7 eV on average."}, "notes": ["The least direct gap is taken within one spin.", "Spin–orbit coupling, which is left out, may narrow or close this gap.", "In our tests on 202 insulators with thallium, it took 0.15 eV off the gap in the median, and up to 1.0.", "HSE06's band edges were sought on its k-mesh, at points where the ground state's bands lie at or near their edges, and where its own levels pointed to a narrower gap. So a place that symmetry doesn't fix is usually taken from those bands, and is only rough.", "HSE06 with spin–orbit coupling isn't set up here for magnets.", "Coordinates of k are in the reciprocal axes of the conventional cell.", "The remaining notes are on the crystal's structure and ground state.", "r²SCAN leaves the 4f electron of trivalent Ce at the Fermi level, which can make an insulator a metal. A partly filled 4f shell has several states in r²SCAN, and a calculation can end in one that is up to 0.1 eV per atom above the lowest.", "The ground state's two gaps alone don't show whether spin–orbit coupling has inverted the bands.", "r²SCAN+rVV10 can choose the wrong magnetic order, or give one to a crystal that really has none."], "caution": "The crystal's structure or ground state is in some doubt; see the notes after the results.", "structure": {"cell": {"a": 8.924, "c": 13.222}, "sites": [["Tl", "2a", 0, 0, 0], ["Tl", "16i", 0.1367, 0.3428, 0.16], ["Ce", "2b", 0, 0, 0.5], ["Te", "4e", 0, 0, 0.2596], ["Te", "8h", 0.1711, 0.6531, 0]], "relaxed_in": "r²SCAN+rVV10", "starting_structure": "a calculated one from the Materials Project"}, "values": {"band_gap_eV": 0.75, "gap_type": "indirect", "valence_top_at": "Γ", "conduction_bottom_at": "near k = (0, 0, 0.4)", "least_direct_gap_eV": 1.17, "least_direct_gap_at": "zone-boundary point k = (0, 0, 1)", "band_gap_with_spin_orbit_eV": null}, "ground_state": {"method": "r²SCAN+rVV10", "program": "dft", "energy_above_hull_meV_per_atom": 0, "band_gap_eV": 0.64, "band_gap_with_spin_orbit_eV": 0.47, "magnetic_order": "ferromagnetic", "kind_of_order_is_decided_in_this_method": false}, "notes_on_the_results": {"notes": ["At their nearest, the two edges' k-points lie 0.19 Å⁻¹ apart.", "Both edges belong to the minority spin.", "The remaining notes are on the crystal's structure and ground state.", "The magnetic order is undecided, since the lowest states are too close to rank with confidence. The spins lie 8.9 Å or more apart and hardly couple, so they would be paramagnetic at all but the lowest temperatures."]}, "run_times": {"this_property": ["HSE06 single point with band energies (16 atoms, 16 k-points, bands at 4 k-points, spin-polarised): 15 min on 16 vCPUs (AMD EPYC).", "HSE06 single point with band energies (16 atoms, 16 k-points, bands at 4 k-points, spin-polarised): 4.6 min on 32 vCPUs (Intel Xeon).", "PBEsol+U single point, 2 runs (16 atoms, 2×2×2 k-mesh, spin-polarised): 21 to 38 s each on 4 vCPUs (AMD EPYC).", "PBEsol+U search for the lowest filling of the orbitals (16 atoms, 2×2×2 k-mesh, spin-polarised, light settings): 36 s on 4 vCPUs (AMD EPYC).", "Together these used 6.5 vCPU-hours."]}}